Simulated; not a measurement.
{"formula": "La2Mg6Si3", "space_group": "P-62m", "property": "relaxed structure and formation energy", "method": {"name": "r²SCAN", "program": "dft", "known_error": "On alloys and other crystals with few anions or none in our tests, it missed measured formation enthalpies by 0.05 eV per atom and volumes by 1.5% on average. Its competing phases and elements may have used any of our builds. Put on one zero, their energies agreed within 0.13 meV per atom in nine of ten, but about one magnetic run in fifty ended in another state."}, "notes": ["A learned potential took the relaxation's first steps, and DFT finished it. No distortion of lower symmetry was looked for, except any that an order of spins or orbitals brings, so the crystal may be unstable against one.", "The hull is built from a list of measured and predicted phases of these elements, in the same method. Most of those were relaxed by a learned potential and then loosely by DFT, which in a few left the potential's cell as it was.", "The states at the Fermi level are averaged over about 0.1 eV.", "A label such as Mg1 counts that element's sites, in the structure's order.", "The formation energy is relative to double hcp La, hcp Mg and diamond Si.", "Our list of phases has no other structure of this formula, so none was compared."], "structure": {"cell": {"a": 8.214, "c": 4.352}, "sites": [["La", "2c", "1/3", "2/3", 0], ["Mg", "3f", 0.2056, 0, 0], ["Mg", "3g", 0.7071, 0, 0.5], ["Si", "3g", 0.3862, 0, 0.5]], "relaxed_in": "r²SCAN", "before_relaxation": {"source": "a calculated one from the Open Quantum Materials Database", "space_group": "P-62m", "cell": {"a": 8.211, "c": 4.338}, "sites": [["La", "2c", "1/3", "2/3", 0], ["Mg", "3f", 0.2056, 0, 0], ["Mg", "3g", 0.7081, 0, 0.5], ["Si", "3g", 0.388, 0, 0.5]]}}, "values": {"formation_energy_eV_per_atom": -0.381, "energy_above_hull_meV_per_atom": 23, "cohesive_energy_eV_per_atom": 3.3, "band_gap_eV": 0.0, "states_at_fermi_level_per_eV_per_atom": 0.13, "unenhanced_sommerfeld_coefficient_mJ_per_K2_per_mol_of_atoms": 0.31, "density_g_per_cm3": 3.32, "volume_Å3_per_atom": 23.11, "magnetic_order": "none", "dimensions_of_bonding": 3, "is_polar": false, "nearest_neighbours_Å": {"Mg–Si": 2.63, "La–Si": 3.35}, "neighbours": {"La": "6 Si at 3.35 Å and 9 Mg (3 at 3.39 and 6 at 3.64 Å)", "Mg1": "2 Si at 2.63 Å (111° apart), 6 Mg (2 at 2.93 and 4 at 3.05 Å) and 2 La at 3.39 Å", "Mg2": "3 Si (1 at 2.64 and 2 at 2.87 Å), 4 Mg at 3.05 Å and 4 La at 3.64 Å", "Si": "5 Mg (2 at 2.63, 1 at 2.64 and 2 at 2.87 Å) and 4 La at 3.35 Å"}, "lowest_mixture_of_other_formulas": [{"formula": "LaMg2Si2", "space_group": "P4/mmm", "share_of_atoms": 0.455, "formation_energy_eV_per_atom": -0.527, "structure_is_from": "the Materials Project"}, {"formula": "Mg", "share_of_atoms": 0.318}, {"formula": "La2MgSi2", "space_group": "P4/mbm", "share_of_atoms": 0.227, "formation_energy_eV_per_atom": -0.724, "structure_is_from": "the Materials Project"}], "energy_above_that_mixture_meV_per_atom": 23}, "notes_on_the_results": {"notes": ["The relaxed crystal is itself among the listed phases, one from OQMD.", "No moments survive from a start with parallel spins.", "It has no gap, as the valence and conduction bands overlap, by at least 0.64 eV."]}, "run_times": {"relaxation_and_ground_state": ["The learned potential PET-MAD, first guess at the structure, which DFT may not use (11 atoms): 21 s on 4 vCPUs (AMD EPYC).", "r²SCAN single point, 4 runs (11 atoms): from 12 s (200 k-points, light settings) to 23 s (54 k-points, spin-polarised) on 4 vCPUs (AMD EPYC), summing to 79 s.", "r²SCAN relaxation (11 atoms, 225 k-points, 4 steps): 9 s on 16 vCPUs (AMD EPYC).", "r²SCAN single point with band energies, 2 runs (11 atoms, 225 k-points): 11 s (bands at 98 k-points) and 15 s (bands at 277 k-points) on 16 vCPUs (AMD EPYC).", "r²SCAN single point with band energies, 2 runs (11 atoms, 225 k-points): 15 s (bands at 12 k-points) and 18 s (bands at 15 k-points) on 4 vCPUs (AMD EPYC).", "Together these used 18 vCPU-minutes."]}}